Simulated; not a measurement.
{"formula": "Cd2SnSiP4", "space_group": "I-4", "property": "Raman spectrum", "method": {"name": "harmonic modes at Γ, from force constants, Born charges and Raman tensors by perturbation theory in r²SCAN, with Placzek's formula for a powder's areas at 532 nm and 300 K, off resonance", "program": "The DFT code, with our own scripts for the modes, their symmetries and their areas", "known_error": "In our tests on 40 insulators, half of 110 measured Raman lines were met within 1.4%, and nine in ten within 7%; the line of largest area was the one that is measured strongest in 8 of 10 crystals (whose spectra we took from memory), and no efficiency was set against a measured one."}, "notes": ["Strongest means of largest area. Widths aren't calculated, and a narrow line may stand taller.", "Stability away from Γ wasn't calculated.", "The values leave out spin–orbit coupling.", "The remaining notes are on the crystal's structure and ground state.", "The gap in r²SCAN is typically 20 to 30% too narrow, by our tests."], "caution": "Some of these results are doubtful; see the notes after them.", "structure": {"cell": {"a": 5.81, "c": 11.054}, "sites": [["Cd", "2a", 0, 0, 0], ["Cd", "2c", 0, 0.5, 0.25], ["Sn", "2b", 0, 0, 0.5], ["Si", "2d", 0, 0.5, 0.75], ["P", "8g", 0.2231, 0.2709, 0.6338]], "relaxed_in": "r²SCAN", "starting_structure": "a calculated one, made by putting other elements into a structure from the Materials Project or the Crystallography Open Database and relaxing it with the learned potential PET-OMat"}, "values": {"lines_allowed_by_symmetry": 15, "strongest_line_cm-1": 304, "strongest_line_percent_of_area": 37, "strongest_line_efficiency_1e-9_per_cm_per_sr": 2700, "total_efficiency_1e-9_per_cm_per_sr": 7300, "lines": [{"frequency_cm-1": 64, "symmetry": "E", "area_percent_of_strongest": 22, "kinetic_energy_and_motion": "Cd 78%"}, {"frequency_cm-1": 80, "symmetry": "B", "area_percent_of_strongest": 5, "kinetic_energy_and_motion": "Cd 63%, Sn 29%"}, {"frequency_cm-1": 90, "symmetry": "B", "area_percent_of_strongest": 11, "kinetic_energy_and_motion": "Cd 69%"}, {"frequency_cm-1": 112, "symmetry": "E", "area_percent_of_strongest": 21, "kinetic_energy_and_motion": "Sn 44%, Cd 40%"}, {"frequency_cm-1": 197, "symmetry": "E", "area_percent_of_strongest": 9, "kinetic_energy_and_motion": "P 39%, Si 26%, Cd 24%"}, {"frequency_cm-1": 236, "symmetry": "B", "area_percent_of_strongest": 3, "kinetic_energy_and_motion": "P 40%, Sn 25%, Si 20%"}, {"frequency_cm-1": 279, "symmetry": "E", "area_percent_of_strongest": 6, "kinetic_energy_and_motion": "P 86%"}, {"frequency_cm-1": 288, "symmetry": "A", "area_percent_of_strongest": 2, "kinetic_energy_and_motion": "P 100%"}, {"frequency_cm-1": 293, "symmetry": "B", "area_percent_of_strongest": 7, "kinetic_energy_and_motion": "P 81%"}, {"frequency_cm-1": 304, "symmetry": "A", "area_percent_of_strongest": 100, "kinetic_energy_and_motion": "P 100%"}, {"frequency_cm-1": 330, "symmetry": "E", "area_percent_of_strongest": 24, "kinetic_energy_and_motion": "P 82%"}, {"frequency_cm-1": 352, "symmetry": "B", "area_percent_of_strongest": 9, "kinetic_energy_and_motion": "P 90%"}, {"frequency_cm-1": 359, "symmetry": "A", "area_percent_of_strongest": 41, "kinetic_energy_and_motion": "P 100%"}, {"frequency_cm-1": 451, "symmetry": "B", "area_percent_of_strongest": 2, "kinetic_energy_and_motion": "Si 54%, P 46%; stretches Si–P"}, {"frequency_cm-1": 455, "symmetry": "E", "area_percent_of_strongest": 6, "kinetic_energy_and_motion": "Si 58%, P 42%; stretches Si–P"}], "optical_modes_by_where_symmetry_allows_them": {"Raman": "3A", "Raman and infrared": "6B + 6E"}, "mean_electronic_permittivity": 10.09}, "ground_state": {"method": "r²SCAN", "program": "dft", "energy_above_hull_meV_per_atom": 4, "magnetic_order": "none"}, "notes_on_the_results": {"notes": ["With a least direct gap of only 1.58 eV in r²SCAN, the Raman strengths are rough, and in our test a gap of 1.2 eV gave ZnO the wrong strongest line. They grow fast as a gap narrows, so any error in the gap shows in them, and a laser of 2.33 eV that is near the real gap, or above it, gives other strengths, by resonance.", "Polar modes are given at their transverse frequencies, with only the Raman area that is scattered within about 15 cm⁻¹ of those. Their longitudinal and oblique waves scatter at other frequencies, up to 472 cm⁻¹, and are left out of the lines, the total and the shares."]}, "run_times": {"this_property": ["r²SCAN DFPT Γ-point phonons, permittivity and Born charges with their ground state (8 atoms, 75 k-points, 7×7×7 k-mesh for the density and further k-points of its own for the field's response): 45 s on 16 vCPUs (AMD EPYC).", "r²SCAN DFPT Raman tensors and χ⁽²⁾ with their ground state (8 atoms, 4×4×4 k-mesh, 7×7×7 k-mesh for the density and further k-points of its own for the field's response): 5.6 min on 16 vCPUs (AMD EPYC).", "Together these used 1.7 vCPU-hours."]}}